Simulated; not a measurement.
{"formula": "ZrAgZn10", "space_group": "Pmmm", "property": "plasma frequency and Fermi velocity", "method": {"name": "r²SCAN", "program": "The DFT code and BoltzTraP2 26.3.1", "known_error": "In our tests on 28 metals, its plasma frequencies missed the measured ones by 13% in the median and were mostly too high, most of all in the magnets Fe and FeSn, at 1.7 and 2.6 times the measured."}, "notes": ["BoltzTraP2 interpolated the bands from 1296 irreducible k-points. The sums over the Fermi surface are at 300 K, without spin–orbit coupling. The plasma frequency is Drude's, unscreened. All electrons are taken to have one mean free path λ, which isn't calculated. Correlations that make electrons heavier are left out."], "values": {"plasma_frequency_eV": 4.12, "rms_fermi_velocity_1e5_m_per_s": 6.37, "resistivity_times_mean_free_path_1e-16_ohm_m2": 20.5, "lowest_plasma_frequency_eV": 3.6, "highest_plasma_frequency_eV": 4.98, "resistivity_times_mean_free_path_along_best_axis_1e-16_ohm_m2": 15.6, "resistivity_times_mean_free_path_along_worst_axis_1e-16_ohm_m2": 26.5}, "structure": {"cell": {"a": 4.174, "b": 5.016, "c": 8.867}, "sites": [["Zr", "1a", 0, 0, 0], ["Ag", "1g", 0, 0.5, 0.5], ["Zn", "1d", 0.5, 0, 0.5], ["Zn", "1f", 0.5, 0.5, 0], ["Zn", "2q", 0, 0, 0.3408], ["Zn", "2r", 0, 0.5, 0.1832], ["Zn", "4v", 0.5, 0.2403, 0.2372]], "relaxed_in": "r²SCAN", "starting_structure": "a calculated one from the Alexandria database"}, "ground_state": {"method": "r²SCAN", "program": "dft", "energy_above_hull_meV_per_atom": 78, "magnetic_order": "none"}, "notes_on_the_results": {"notes": ["The plasma frequency is 4.98 eV along a, 3.62 along c and 3.60 along b, with a root mean square of 4.12. On their own k-mesh, these sums have 0.25 states per eV and atom at the Fermi level.", "The resistivity times λ is 15.6 × 10⁻¹⁶ Ω m² along a, 22.5 along b and 26.5 along c, with a harmonic mean of 20.5."]}, "run_times": {"this_property": ["r²SCAN single point with band energies, 7 runs (12 atoms, 252 k-points): from 10 s (bands at 210 k-points) to 47 s (bands at 1,296 k-points) on 16 vCPUs (Intel Xeon), summing to 2.8 min.", "BoltzTraP2, band interpolation and Boltzmann transport, 4 runs (12 atoms, 6 bands): from 7 s (80 irreducible k-points) to 13 s (1,296 irreducible k-points) on 4 vCPUs (Intel Xeon), summing to 36 s.", "Together these used 48 vCPU-minutes."]}}